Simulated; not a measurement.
{"formula": "BaGa2Sb2O7", "space_group": "R32", "property": "Seebeck coefficient against doping and temperature", "of": {"carriers": "holes"}, "method": {"name": "Boltzmann equation at a constant relaxation time, on HSE06's bands with spin–orbit coupling, as our own script fitted them to its levels and r²SCAN's", "program": "The DFT code and BoltzTraP2 26.3.1", "known_error": "In our only tests with gaps over 1 eV in r²SCAN, on three oxides and TiCoSb, whose gaps reach 2.2 eV, it fell short of all 14 measured coefficients, typically by a third. Our checks add no k-points between the lines that a note describes, so a value can occasionally be off by several times what they show, above all where many bands cross near an edge, as in a supercell."}, "notes": ["Each mass is that of one parabolic band with as many holes and the same conductivity or Seebeck coefficient.", "The values without an axis are for grains of all orientations side by side.", "While one sign of carrier conducts, the coefficient depends on how the relaxation time changes with energy, and not on its length. The second set of values has scattering in proportion to the density of states, which in doped crystals missed measurements by more, nearly always falling short, and sometimes had the wrong sign.", "Doping only moves the Fermi level in the static crystal's bands, which is crude at 10²¹ per cm³. Phonon drag and polarons are left out, and whether the crystal can be so doped or so heated isn't calculated.", "The remaining notes are on the crystal's structure and ground state.", "The gap in r²SCAN is typically 20 to 30% too narrow, by our tests."], "caution": "Some of these results are doubtful; see the notes after them.", "structure": {"cell": {"a": 5.519, "c": 24.686}, "sites": [["Ba", "3a", 0, 0, 0], ["Ga", "6c", 0, 0, 0.4275], ["Sb", "6c", 0, 0, 0.2226], ["O", "3b", 0, 0, 0.5], ["O", "18f", 0.0091, 0.6052, 0.9324]], "relaxed_in": "r²SCAN", "starting_structure": "a calculated one, made by putting other elements into a structure from the Materials Project or the Crystallography Open Database and relaxing it with the learned potential PET-OMat"}, "values": {"net_doping_per_cm3": [1e+18, 1e+19, 1e+20, 1e+21], "seebeck_coefficient_microvolt_per_K": {"300 K": [555, 359, 176, 67], "600 K": [679, 481, 290, 138], "900 K": [757, 558, 363, 185]}, "seebeck_coefficient_with_scattering_by_density_of_states_microvolt_per_K": {"300 K": [494, 298, 116, -15], "600 K": [594, 397, 203, 39], "900 K": [669, 470, 275, 99]}, "seebeck_coefficient_by_axis_microvolt_per_K": {"a": {"300 K": [547, 350, 166, 49], "600 K": [670, 472, 282, 143], "900 K": [769, 571, 377, 210]}, "c": {"300 K": [561, 364, 183, 75], "600 K": [684, 486, 294, 135], "900 K": [750, 552, 356, 172]}}, "conductivity_over_relaxation_time_1e18_per_ohm_m_s": {"300 K": [0.018, 0.18, 1.7, 10], "600 K": [0.012, 0.12, 1.1, 8.0], "900 K": [0.0079, 0.078, 0.76, 6.3]}, "conductivity_over_relaxation_time_by_axis_1e18_per_ohm_m_s": {"a": {"300 K": [0.01, 0.1, 0.93, 4.7], "600 K": [0.0062, 0.061, 0.58, 3.8], "900 K": [0.0041, 0.041, 0.4, 3.3]}, "c": {"300 K": [0.033, 0.33, 3.2, 22], "600 K": [0.023, 0.23, 2.2, 16], "900 K": [0.015, 0.15, 1.5, 12]}}, "fermi_level_below_the_valence_band_top_eV": {"300 K": [-0.1, -0.04, 0.03, 0.15], "600 K": [-0.28, -0.16, -0.04, 0.11], "900 K": [-0.5, -0.32, -0.14, 0.06]}, "conductivity_mass_in_electron_masses": {"300 K": [1.6, 1.6, 1.7, 2.7], "600 K": [2.4, 2.4, 2.5, 3.5], "900 K": [3.6, 3.6, 3.7, 4.5]}, "seebeck_mass_in_electron_masses": {"300 K": [1.6, 1.6, 1.7, 2.3], "600 K": [2.1, 2.1, 2.2, 2.7], "900 K": [2.6, 2.6, 2.6, 2.8]}, "highest_power_factor_over_relaxation_time_1e10_W_per_m_K2_s": {"300 K": 5.5, "600 K": 15, "900 K": 22}, "doping_at_that_power_factor_per_cm3": {"300 K": 2e+20, "600 K": 1e+21, "900 K": 1e+21}, "seebeck_coefficient_at_that_power_factor_microvolt_per_K": {"300 K": 136, "600 K": 138, "900 K": 185}, "gap_of_these_bands_eV": 4.37}, "ground_state": {"method": "r²SCAN", "program": "dft", "energy_above_hull_meV_per_atom": 9, "magnetic_order": "none"}, "notes_on_the_results": {"notes": ["The bands are r²SCAN's, corrected by a fit to HSE06's own levels at 35 k-points. Near the edges the fit misses a point that is left out of it by about 2 meV, on average.", "The bands have a gap of 4.37 eV, against a gap of 3.66 eV in r²SCAN with spin–orbit coupling.", "Within 0.3 eV of their top, the valence bands have maxima at Γ (one valley), at a point near k = (0.33, 0.33, 0.5) (2 valleys, in one spin–orbit branch, 0.27 eV lower) and at a point near k = (0.3, 0.33, 0.71) (2 valleys, in one spin–orbit branch, 0.28 eV lower). Here k is in the reciprocal axes of the conventional cell. Valleys with a barrier of under 15 meV between them count as one. Where the coupling parts the spins, a valley that is named for a point may lie beside it. Where two bands cross, the interpolation can make the crossing look like a valley.", "The sums count the calculated bands' states within 1.2 eV of the band edges, with BoltzTraP2's limit on the Fermi function's argument (fd._FD_XMAX) set to 60. For the second set, our script finds the mean squared velocity at each energy in bins of 0.005 meV, on up to eight randomly shifted k-meshes.", "BoltzTraP2 interpolated the bands from 303 k-points that symmetry leaves distinct, and misses further points near the edges by about 1 meV. The crystal's lattice planes lie up to 8.2 Å apart, so each k-point near a band edge was put on a line of 16 across the zone, at right angles to those planes. As a check, the sums were repeated with lines of half as many, and with a Fourier series that is smoother from one line to the next, each time with other random shifts. That changes the given tables of Seebeck coefficients and conductivities by 2% or less, with a coefficient's size taken as at least 86 μV/K and at most 500.", "The highest power factor is sought among the dopings of 10¹⁷ to 10²¹ per cm³ that give the coefficient the carriers' own sign, and leave the Fermi level within 0.5 eV of the gap. At 600 and 900 K it is still rising at one of those limits."]}, "run_times": {"this_property": ["r²SCAN+SOC single point with band energies, 5 runs (12 atoms, 49 k-points): from 9 s (bands at 5 k-points) to 38 s (bands at 104 k-points) on 16 vCPUs (AMD EPYC), summing to 94 s.", "r²SCAN+SOC single point with band energies (12 atoms, 49 k-points, bands at 4 k-points): 26 s on 4 vCPUs (AMD EPYC).", "Gaussian-process model of a hybrid's correction to the bands, 3 runs: 1 to 2 s each on 4 vCPUs (Intel Xeon), summing to 4 s.", "HSE06+SOC single point with band energies, 2 runs (12 atoms, 25 k-points, light settings): 3.1 min (bands at 12 k-points) and 4.0 min (bands at 18 k-points) on 16 vCPUs (AMD EPYC).", "r²SCAN+SOC single point with band energies, 2 runs (12 atoms, 49 k-points): 78 s (bands at 90 k-points) and 1.9 min (bands at 91 k-points) on 16 vCPUs (Intel Xeon).", "BoltzTraP2, band interpolation and Boltzmann transport, 3 runs (12 atoms, 14 bands): from 29 s (303 irreducible k-points) to 32 s (179 irreducible k-points) on 4 vCPUs (AMD EPYC), summing to 91 s.", "BoltzTraP2, band interpolation and search for valleys (12 atoms, 14 bands, 128 irreducible k-points): 3 s on 4 vCPUs (AMD EPYC).", "Together these used 3.3 vCPU-hours."]}}